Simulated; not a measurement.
{"formula": "BaCoIn6", "space_group": "P4/mmm", "property": "orbital make-up of the electronic states", "method": {"name": "r²SCAN, with Löwdin's projections of the states", "program": "our DFT code", "known_error": "In our tests on 61 crystals, our DFT code and VASP agreed within 0.05 eV on a centre and 1 point on a share nine times in ten, but another choice of orbitals often changes a share by 10 to 60% of itself, and typically moves a centre by 0.1 eV, or by 0.3 for an early metal's d and 0.7 for a metal's p."}, "notes": ["Our DFT code projects the states on free atoms' orbitals, made orthogonal by Löwdin's method, and our own script averages over energy, so counts and shares are approximate.", "A shell's centre is the mean energy of the middle 80% of its filled states, over all its element's atoms, and its marks are the means around their 10% and 90% points. Its count includes its share of the bonds, so a formally empty shell has one too.", "Energies are from the Fermi level, and states are counted down to −12 eV, or −17 for Ba 5p, In 5s and In 5p. A shell may have gaps between its marks, so its centre is a mean and needn't be a level. Weight in a distant band can pull a mark far out, and the centre too.", "Densities of states are of both spins, and are converged to about 5%, except beside narrow peaks and in dips. Those at the Fermi level are averaged over about 0.1 eV, so beside a steep edge they take in its tail.", "The rest of the states lies in shells that aren't named, such as most elements' outer s, or in no orbital, as between the atoms. Most metals' empty p shells aren't projected on, so their neighbours' counts and shares take in part of that weight.", "The empty d shell of Ba is projected on for the shares, and not for the counts.", "The d shell of Ba is wide enough to take in part of the neighbours' states, so its weight at the Fermi level can be too high.", "These states are calculated without spin–orbit coupling, which would split Ba 5p and In 5p.", "The remaining notes are on the crystal's structure and ground state.", "r²SCAN puts the magnetic metals Cr, Fe and Co too low in energy beside many of their compounds, so one that has been made can seem unstable, most of all where that element is among its competing phases."], "caution": "The crystal's structure or ground state is in some doubt; see the notes after the results.", "structure": {"cell": {"a": 4.811, "c": 9.082}, "sites": [["Ba", "1a", 0, 0, 0], ["Co", "1b", 0, 0, 0.5], ["In", "2h", 0.5, 0.5, 0.1536], ["In", "4i", 0, 0.5, 0.3391]], "relaxed_in": "r²SCAN", "starting_structure": "a guess, made by putting other elements into a known structure and scaling its cell"}, "values": {"filled_shells": {"Ba 5p": {"electrons_per_atom": 5.9, "centre_eV": -14.1, "lower_mark_eV": -14.2, "upper_mark_eV": -13.7}, "Co 3d": {"electrons_per_atom": 7.7, "centre_eV": -2.3, "lower_mark_eV": -3.7, "upper_mark_eV": -1.0}, "In 5s": {"electrons_per_atom": 1.1, "centre_eV": -5.86, "lower_mark_eV": -8.6, "upper_mark_eV": -2.2}, "In 5p": {"electrons_per_atom": 2.2, "centre_eV": -3.08, "lower_mark_eV": -7.6, "upper_mark_eV": -0.7}}, "states_at_the_fermi_level_per_eV_per_atom": 0.27, "mean_states_per_eV_per_atom_in_ranges_from_the_fermi_level": {"−1.5 to 0 eV": 0.52, "−0.3 to 0 eV": 0.3, "0 to 0.3 eV": 0.34, "0 to 1.5 eV": 0.46}, "shares_at_the_fermi_level_percent": {"In 5p": 57, "Ba 5d": 14, "Co 3d": 14, "In 5s": 11, "the rest": 5}, "states_at_the_fermi_level_per_eV_per_atom_of_its_element": {"Ba 5d": 0.31, "Co 3d": 0.3, "In 5s": 0.039, "In 5p": 0.21}}, "ground_state": {"method": "r²SCAN", "program": "our DFT code", "energy_above_hull_meV_per_atom": 63, "magnetic_order": "antiferromagnetic"}, "notes_on_the_results": {"notes": ["Within 1.5 eV of the Fermi level the density of states, per eV and atom and averaged over about 0.1 eV, is highest (0.78) at −1.20 eV. Within 1.5 eV of the Fermi level it is lowest (0.27) at −0.05 eV.", "The remaining notes are on the crystal's structure and ground state.", "Only some starts reach its moments, and DFT often gives such a metal moments that the real one lacks, so this one's may not be real."]}, "run_times": {"this_property": ["Our DFT code, r²SCAN single point with density of states, 2 runs (16 atoms, 100 k-points, 800-point k-mesh for the density of states, spin-polarised): 45 to 81 s each on 16 vCPUs.", "Of these, the runs added for the analysis of the shells (methods run: r²SCAN) used 12 vCPU-minutes.", "Of these, the runs added for the analysis of the Fermi level (methods run: r²SCAN) used 22 vCPU-minutes.", "A calculation may also rest on runs that weren't added for it."]}}